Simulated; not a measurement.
{"formula": "MgZnTe2", "space_group": "P3m1", "property": "large polarons", "method": {"name": "r²SCAN+rVV10, by Fröhlich's model and Feynman's solution of it, from the band masses, the Born charges and the vibrations at Γ, with the response to a field in r²SCAN", "program": "dft", "known_error": "In our tests on six simple semiconductors and halides, the electrons' coupling lay within 20% of the value that follows from measurements in five (listed by Devreese, arXiv:cond-mat/0004497) and was half of it in CuCl (whose measured phonon we took from memory), and holes, edges of d or f bands and compounds of Pb, Bi or Po weren't tested."}, "notes": ["Spin–orbit coupling is left out. Where an edge is made of the levels of Te, other than s levels, it can change that carrier's mass severalfold, and the other values change with the mass.", "Masses are in electron masses, at the polar phonons' energy from each band edge, and α is the Fröhlich coupling. The model leaves out short-range forces, which can trap a carrier whatever its α.", "The remaining notes are on the crystal's structure and ground state.", "The gap in r²SCAN+rVV10 is typically 20 to 30% too narrow, by our tests.", "With spin–orbit coupling a gap in r²SCAN+rVV10 is usually too narrow, so it needn't be nearer the real one than the gap without."], "caution": "The crystal's structure or ground state is in some doubt; see the notes after the results.", "values": {"electron_frohlich_coupling": 0.383, "electron_polaron_binding_meV": 11, "electron_polaron_mass_m_e": 0.15, "hole_frohlich_coupling": 0.87, "hole_polaron_binding_meV": 26, "hole_polaron_mass_m_e": 1.1, "mean_longitudinal_polar_phonon_meV": 29}, "structure": {"cell": {"a": 4.411, "c": 7.3}, "sites": [["Mg", "1a", 0, 0, 0], ["Zn", "1b", "1/3", "2/3", 0.4986], ["Te", "1a", 0, 0, 0.3829], ["Te", "1b", "1/3", "2/3", 0.8605]], "relaxed_in": "r²SCAN+rVV10", "starting_structure": "a calculated one from the Alexandria database"}, "ground_state": {"method": "r²SCAN+rVV10", "program": "dft", "energy_above_hull_meV_per_atom": 27, "magnetic_order": "none"}, "notes_on_the_results": {"notes": ["ε∞ is 6.29 and ε₀ is 8.83, and 1/ε∞ − 1/ε₀, as a mean over directions, is 0.0459. The longitudinal polar modes that screen most lie between 21 and 36 meV.", "Electrons, at Γ: the conductivity mass is 0.14, and α uses ⟨√m⟩² = 0.15. Summed over the polar modes, α is 0.38, and with a mean phonon of 29 meV the length √(ħ/2mω) is 30.0 Å. The polaron is bound by 11.2 meV, and its mass is 0.15.", "Holes, at Γ: the conductivity mass is 0.92, and α uses ⟨√m⟩² = 0.75, over 2 bands. Summed over the polar modes, α is 0.87, and with a mean phonon of 29 meV the length √(ħ/2mω) is 13.2 Å. The polaron is bound by 25.6 meV, and its mass is 1.1. With the band's anisotropy, the coupling is taken to add to the polaron's mass as α = 1.02 would in a round band. By direction and band, the masses run from about 0.14 to 1.7 or more, so one mass stands for them only roughly.", "The remaining notes are on the crystal's structure and ground state.", "Another structure of this formula, one from Alexandria in space group I-42d, lies 11 meV per atom below the crystal."]}, "run_times": {"this_property": ["r²SCAN+rVV10 finite-difference Γ-point phonons with their ground state (4 atoms, 144 k-points): 16 s on 16 vCPUs (AMD EPYC).", "r²SCAN DFPT permittivity and Born charges with their ground state (4 atoms, 144 k-points, 405-point k-mesh for the density and further k-points of its own for the field's response): 51 s on 4 vCPUs (AMD EPYC).", "r²SCAN+rVV10 single point with band energies (4 atoms, 100 k-points, bands at 56 k-points): 8 s on 4 vCPUs (AMD EPYC).", "Together these used 8.2 vCPU-minutes."]}}